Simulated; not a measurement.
{"formula": "HfMnSb2", "space_group": "P-3m1", "property": "dilute substitutional solute", "of": {"solute": "Sn"}, "method": {"name": "r²SCAN supercell, relaxed in a fixed cell and corrected for its strain", "program": "dft", "known_error": "In pure non-magnetic metals, plain r²SCAN missed 22 measured heats of solution by 0.13 eV on average and up to 0.5, 32 changes of volume by 0.6 Å³ and up to 3.8, with transition metals' the worst, and 18 bindings with a vacancy by 0.07 eV and up to 0.2, and all three heats at saturation were 0.3 to 0.7 eV too high; no compound was checked; no magnet was checked in this functional."}, "notes": ["One atom of Sn took the place of one of Sb or Mn or Hf in a ferromagnetic supercell of 48 atoms that repeats every 10.4 Å, and the atoms were relaxed in the fixed cell. Each of three unlike sites was calculated.", "The values leave out spin–orbit coupling.", "The remaining notes are on the crystal's structure and ground state.", "r²SCAN can give a metal moments that are too large, or that the real one lacks, and can choose the wrong order."], "structure": {"cell": {"a": 4.076, "c": 6.513}, "sites": [["Hf", "1a", 0, 0, 0], ["Mn", "1b", 0, 0, 0.5], ["Sb", "2d", "1/3", "2/3", 0.2636]], "relaxed_in": "r²SCAN", "starting_structure": "a calculated one from the Materials Cloud three-dimensional crystals database, as copied in the data set Massive Atomic Diversity"}, "values": {"replaces": "Sb", "heat_of_solution_from_its_element_eV": 0.22, "chemical_potential_of_the_replaced_atom_for_that_heat_from_its_element_eV": -0.52, "heat_of_solution_at_saturation_eV": 0.33, "change_of_volume_Å3_per_solute_atom": -1.4, "solute_moment_μB": -0.1}, "ground_state": {"method": "r²SCAN", "program": "dft", "energy_above_hull_meV_per_atom": 0, "magnetic_order": "ferromagnetic"}, "notes_on_the_results": {"notes": ["Its heat of solution on Sb is 0.22 eV, counted from grey Sn (space group Fd-3m). That is for the growth of the host that favours the solute most, with a chemical potential, counted from the element at 0 K, of −0.52 eV for Sb, in equilibrium with elemental Mn and solid HfSb from the Materials Project. The heat would be 1.37 eV on Mn and 1.48 eV on Hf, in the growth that favours each. So those differences needn't be site preferences. The Sn prefers the site of Sb to that of Mn by 1.50 eV where the host is grown poorest in Sb, and the site of Sb to that of Mn by 0.74 eV where it is poorest in Mn or Hf. At saturation the heat on Sb is 0.33 eV, with chemical potentials, counted from the elements at 0 K, of 0.00 eV for Sn and −0.42 eV for Sb, in equilibrium with elemental Sn, solid HfSb from the Materials Project and solid Mn₃Sn₂ from the Materials Project. The higher the heat at saturation, the less dissolves. r²SCAN puts grey tin about 0.1 eV too low beside the metal, which raises a heat that is counted from it.", "With the Sn on Sb, relaxing moves the nearest atoms: 3 Mn by under 0.01 Å; 3 Hf by 0.02 Å outwards. The Sn ends 0.03 Å off the site, and as nearest neighbours has 3 Mn at 2.79 Å and 3 Hf at 2.95 Å. By the cell's stress and the host's bulk modulus, each atom of Sn would shrink the crystal by 1.4 Å³, or 6% of a mean atom's volume. The Sn has a moment of 0.11 μB, against the host's. It changes the crystal's net moment by −0.35 μB.", "On Mn the Sn would change the volume by +13.2 Å³, has next to no moment, and has 6 Sb at 2.94 Å and 2 Hf at 3.19 Å. On Hf it would change the volume by +11.8 Å³, has next to no moment, and has 6 Sb at 3.01 Å and 2 Mn at 3.16 Å.", "No site between the atoms was calculated. Each cell was relaxed again after the Sn had been pushed 0.3 Å off its place, so that no symmetry could hold it. That gained no more than 0.02 eV. A lower form may still have been missed. Zero-point motion and the entropy of vibrations are left out."]}, "run_times": {"this_property": ["Choice of a supercell: 3 s on 16 vCPUs (Intel Xeon).", "r²SCAN single point, 6 runs (spin-polarised): from 32 s (4 atoms, 1,344 k-points) to 2.9 min (48 atoms, 112 k-points) on 16 vCPUs (AMD EPYC), summing to 8.9 min.", "r²SCAN relaxation in a fixed cell, 9 runs (48 atoms, 3×3×3 k-mesh, spin-polarised): from 50 s (4 steps) to 4.5 min (5 steps) on 16 vCPUs, summing to 21 min.", "Together these used 7.9 vCPU-hours.", "Its runs, timed or not, include those on the perfect crystal, but not any shared ones behind its elements' energies and its competing phases."]}}